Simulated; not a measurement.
{"formula": "Mn2(AsO4)(OH)", "space_group": "Pnnm", "property": "altermagnetism and spin splitting", "method": {"name": "r²SCAN+U (U = 1.7 eV on Mn)", "program": "dft", "known_error": "Its classing of a given order agreed with a second analysis for all 137 antiferromagnets in our tests, so it is as sure as the calculated order and structure."}, "notes": ["These values belong to the calculated collinear order, which may well not be the real one, and another order would have others.", "The remaining notes are on the crystal's structure and ground state.", "In our tests on oxides of divalent Mn or Ni, the gap in r²SCAN with a U was mostly too narrow, by up to 1.8 eV.", "r²SCAN+U can choose the wrong magnetic order, or give one to a crystal that really has none."], "caution": "The crystal's structure or ground state is in some doubt; see the notes after the results.", "structure": {"cell": {"a": 8.536, "b": 8.728, "c": 6.33}, "sites": [["Mn", "4e", 0, 0, 0.2481], ["Mn", "4g", 0.1422, 0.3672, 0], ["H", "4g", 0.2168, 0.0827, 0], ["As", "4g", 0.2452, 0.7451, 0], ["O", "4g", 0.1043, 0.609, 0], ["O", "4g", 0.1136, 0.128, 0], ["O", "4g", 0.4172, 0.6471, 0], ["O", "8h", 0.2249, 0.8592, 0.2154]], "relaxed_in": "r²SCAN+U (U = 1.7 eV on Mn)", "starting_structure": "a measured one from the Crystallography Open Database"}, "values": {"is_altermagnet": false, "largest_spin_moment_within_a_sphere_μB": 4.25, "best_other_order_less_best_altermagnet_meV_per_magnetic_atom": -3.7}, "ground_state": {"method": "r²SCAN+U", "program": "dft", "energy_above_hull_meV_per_atom": 0, "magnetic_order": "antiferromagnetic"}, "notes_on_the_results": {"notes": ["In the calculated order, spins are parallel out to 3.14 Å, and opposed in all of the Mn1–Mn1 pairs at 3.19 Å and in all of the Mn2–Mn2 pairs at 3.36 Å. An element's sites are numbered as they come in the structure. The real crystal's pattern can be another.", "It isn't an altermagnet, since a translation takes one spin's atoms to the other's, which makes the two spins' bands the same at every k-point. Of the orders that were searched, the best altermagnet lies 3.7 meV per Mn higher. That compares the best order of each sort on the structure and k-points of the search's rougher runs, and so leaves out what each gains by relaxing.", "The remaining notes are on the crystal's structure and ground state.", "In rougher runs, whose k-points may differ, another magnetic order lies only 3.0 meV per Mn above the one that is given, and has a gap in r²SCAN+U that is about 0.3 eV narrower."]}}